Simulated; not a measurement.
{"formula": "Ba3RhAg2", "space_group": "Pnma", "property": "electric field gradients and quadrupole couplings", "method": {"name": "r²SCAN", "program": "dft", "known_error": "In our tests on 74 crystals, 83 quadrupole couplings of various elements lay typically 10% from the measured ones, and within 25% four times in five, though small ones can be far off."}, "notes": ["The gradients are for atoms at rest. Vzz is the tensor's principal value of largest size. A coupling is the size of eQVzz/h, for the isotope's tabulated quadrupole moment Q (Stone, IAEA, INDC(NDS)-0833, 2021). A site's number counts its element's sites in the structure's order."], "caution": "Some of these results are doubtful; see the notes after them.", "values": {"sites": {"Ba1": {"Vzz_1e21_V_per_m2": -6.08, "asymmetry": 0.56, "Vzz_axis": "at 39° to its shortest bond (to Rh)", "isotope": "137Ba", "quadrupole_coupling_size_MHz": 34.7, "highest_NQR_line_MHz": 18.2}, "Ba2": {"Vzz_1e21_V_per_m2": -4.56, "asymmetry": 0.63, "Vzz_axis": "towards a neighbouring Ag", "isotope": "137Ba", "quadrupole_coupling_size_MHz": 26.0, "highest_NQR_line_MHz": 13.8}, "Ba3": {"Vzz_1e21_V_per_m2": 10.6, "asymmetry": 0.38, "Vzz_axis": "at 62° to its shortest bond (to Rh)", "isotope": "137Ba", "quadrupole_coupling_size_MHz": 60.2, "highest_NQR_line_MHz": 30.8}, "Rh": {"Vzz_1e21_V_per_m2": 5.79, "asymmetry": 0.48}, "Ag1": {"Vzz_1e21_V_per_m2": -11.3, "asymmetry": 0.13}, "Ag2": {"Vzz_1e21_V_per_m2": 10.5, "asymmetry": 0.63}}}, "structure": {"cell": {"a": 13.41, "b": 4.638, "c": 13.176}, "sites": [["Ba", "4c", 0.0474, 0.25, 0.1314], ["Ba", "4c", 0.2365, 0.25, 0.7948], ["Ba", "4c", 0.3863, 0.25, 0.0488], ["Rh", "4c", 0.1259, 0.25, 0.3681], ["Ag", "4c", 0.2975, 0.25, 0.4893], ["Ag", "4c", 0.484, 0.25, 0.8131]], "relaxed_in": "r²SCAN", "starting_structure": "a calculated one from the Alexandria database"}, "ground_state": {"method": "r²SCAN", "program": "dft", "energy_above_hull_meV_per_atom": 17, "magnetic_order": "none"}, "notes_on_the_results": {"notes": ["At Rh, Ag1 and Ag2, a coarser mesh of k-points may change the gradient by up to a quarter, or by 0.04 × 10²¹ V/m² where it is small."]}, "run_times": {"this_property": ["r²SCAN single point with electric field gradients, 2 runs (24 atoms): 72 s (108 k-points) and 82 s (264 k-points) on 16 vCPUs (Intel Xeon)."]}}